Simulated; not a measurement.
{"formula": "Ba2Pd6P3", "space_group": "P-62m", "property": "orbital make-up of the electronic states", "method": {"name": "r²SCAN, with Löwdin's projections of the states", "program": "our DFT code", "known_error": "In our tests on 61 crystals, our DFT code and VASP agreed within 0.05 eV on a centre and 1 point on a share nine times in ten, but another choice of orbitals often changes a share by 10 to 60% of itself, and typically moves a centre by 0.1 eV, or by 0.3 for an early metal's d and 0.7 for a metal's p."}, "notes": ["Our DFT code projects the states on free atoms' orbitals, made orthogonal by Löwdin's method, and our own script averages over energy, so counts and shares are approximate.", "A shell's centre is the mean energy of the middle 80% of its filled states, over all its element's atoms, and its marks are the means around their 10% and 90% points. Its count includes its share of the bonds, so a formally empty shell has one too.", "Energies are from the Fermi level, and states are counted down to −12 eV, or −17 for Ba 5p and P 3p. A shell may have gaps between its marks, so its centre is a mean and needn't be a level. Weight in a distant band can pull a mark far out, and the centre too.", "Densities of states are of both spins, and are converged to about 5%, except beside narrow peaks and in dips. Those at the Fermi level are averaged over about 0.1 eV, so beside a steep edge they take in its tail.", "The rest of the states lies in shells that aren't named, such as most elements' outer s, or in no orbital, as between the atoms. Most metals' empty p shells aren't projected on, so their neighbours' counts and shares take in part of that weight.", "The empty d shell of Ba is projected on for the shares, and not for the counts.", "The d shell of Ba is wide enough to take in part of the neighbours' states, so its weight at the Fermi level can be too high.", "These states are calculated without spin–orbit coupling, which would split Ba 5p."], "structure": {"cell": {"a": 7.581, "c": 4.37}, "sites": [["Ba", "2c", "1/3", "2/3", 0], ["Pd", "3f", 0.2057, 0, 0], ["Pd", "3g", 0.719, 0, 0.5], ["P", "3g", 0.3425, 0, 0.5]], "relaxed_in": "r²SCAN", "starting_structure": "a calculated one from the Alexandria database"}, "values": {"filled_shells": {"Ba 5p": {"electrons_per_atom": 6.0, "centre_eV": -13.1, "lower_mark_eV": -13.5, "upper_mark_eV": -11.1}, "Pd 4d": {"electrons_per_atom": 9.3, "centre_eV": -3.0, "lower_mark_eV": -4.9, "upper_mark_eV": -1.3}, "P 3p": {"electrons_per_atom": 3.9, "centre_eV": -3.64, "lower_mark_eV": -5.5, "upper_mark_eV": -0.7}}, "states_at_the_fermi_level_per_eV_per_atom": 0.25, "mean_states_per_eV_per_atom_in_ranges_from_the_fermi_level": {"−1.5 to 0 eV": 0.67, "−0.3 to 0 eV": 0.29, "0 to 0.3 eV": 0.34, "0 to 1.5 eV": 0.37}, "shares_at_the_fermi_level_percent": {"Pd 4d": 43, "P 3p": 31, "Ba 5d": 13, "the rest": 14}, "states_at_the_fermi_level_per_eV_per_atom_of_its_element": {"Ba 5d": 0.18, "Pd 4d": 0.19, "P 3p": 0.28}}, "ground_state": {"method": "r²SCAN", "program": "our DFT code", "energy_above_hull_meV_per_atom": 80, "magnetic_order": "none"}, "notes_on_the_results": {"notes": ["Within 1.5 eV of the Fermi level the density of states, per eV and atom and averaged over about 0.1 eV, is highest (1.10) at −1.20 eV. Within 1.5 eV of the Fermi level it is lowest (0.13) at +1.25 eV."]}, "run_times": {"this_property": ["Our DFT code, r²SCAN single point with density of states, 2 runs (11 atoms, 288 k-points, 1,500-point k-mesh for the density of states): 27 to 29 s each on 16 vCPUs (AMD EPYC).", "Of these, the runs added for the analysis of the shells (methods run: r²SCAN) used 7.7 vCPU-minutes.", "Of these, the runs added for the analysis of the Fermi level (methods run: r²SCAN) used 7.2 vCPU-minutes.", "A calculation may also rest on runs that weren't added for it."]}}